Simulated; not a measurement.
{"formula": "RaPu(PO4)2", "space_group": "C2/c", "property": "magnetic ordering temperature, exchange couplings and magnons", "method": {"name": "r²SCAN+U (U = 1 eV on Pu) fit to collinear orders' energies, with a classical Monte Carlo", "program": "The DFT code and UppASD 6.0.2", "known_error": "Our tests had too few crystals with such spins to give its error."}, "notes": ["These values belong to the calculated collinear order, which may well not be the real one, and another order would have others.", "The couplings are from the energies of collinear orders, with the relaxed crystal held. 16 runs were made, in cells of up to 48 atoms. The k-meshes have 15 to 30 points.", "The Curie–Weiss temperature is much rougher than an ordering temperature, and can have the wrong sign where couplings compete.", "With the same couplings, quantum spins S would have mean-field and Curie–Weiss temperatures (S + 1)/S times as large as these classical ones.", "With a U the couplings and magnons may still be too strong. Classical spins order too low, which can hide that in the temperature.", "The remaining notes are on the crystal's structure and ground state.", "Nearly all the compounds of Ra from which the hull is built are copies of like elements' compounds, so a missing competing phase is likelier than usual.", "r²SCAN+U can choose the wrong magnetic order, or give one to a crystal that really has none."], "caution": "The crystal's structure or ground state is in some doubt; see the notes after the results.", "values": {"curie_temperature_K": null}, "structure": {"cell": {"a": 13.084, "b": 5.363, "c": 9.407, "beta": 102.61}, "sites": [["Ra", "4c", 0.25, 0.25, 0], ["Pu", "4e", 0, 0.1784, 0.25], ["P", "8f", 0.088, 0.2614, 0.6126], ["O", "8f", 0.0273, 0.1832, 0.9074], ["O", "8f", 0.1083, 0.4824, 0.1861], ["O", "8f", 0.1211, 0.2761, 0.465], ["O", "8f", 0.1488, 0.0503, 0.7074]], "relaxed_in": "r²SCAN+U (U = 1 eV on Pu)", "starting_structure": "a guess, made by putting other elements into another crystal's structure, with its cell estimated from like compounds, by learned potentials and a fit to DFT's volumes"}, "ground_state": {"method": "r²SCAN+U", "program": "dft", "energy_above_hull_meV_per_atom": 0, "magnetic_order": "ferromagnetic", "kind_of_order_is_decided_in_this_method": false}, "notes_on_the_results": {"notes": ["Because of the f moments of Pu, none of the figures below is given as a value.", "They are fitted to E = −Σ J e·e over pairs of unit vectors, so a positive J favours parallel spins. There are 7 couplings, out to 9.4 Å, which take in those of longer bonds. Of the couplings, 2 are too small to tell from none, and taken as none. The fit has no separate term for 2 bonds within that reach, the shortest at 8.66 Å, so their couplings are either missing or taken in by others. The fit misses the energies by 0.00 meV per spin, where those energies span 0.26 meV per spin. The spins are Pu 4.0 μB, by the orders' net moments. Spin–orbit coupling is left out, and the functional describes the f moments of Pu badly, so what follows may be far from the truth.", "The chief couplings in meV, each with the first atom's number of such neighbours: Pu–Pu +0.04 (2 at 5.08 Å), +0.09 (2 at 5.36 Å), +0.04 (2 at 5.83 Å), +0.01 (4 at 7.07 Å), 0.00 (2 at 8.52 Å).", "All of one atom's couplings add up to: Pu +0.35 meV.", "In the model this order is stable against every small turn, so no spiral, canting or other order lies lower.", "In a classical Monte Carlo (UppASD) it orders at 0.89 K, against 1.4 K in mean field. The Curie–Weiss temperature is +1.4 K for these classical spins.", "Magnons, by UppASD's linear spin-wave theory without anisotropy: their band is 0.27 meV wide, and the stiffness D of ħω = Dq² is 0.68 meV Å², the geometric mean of three principal values that run from 0.23 to 1.6. That is an exchange stiffness A of 0.01 pJ/m.", "The remaining notes are on the crystal's structure and ground state.", "The ground state's moments on plutonium are the spins alone, without the orbital moments that spin–orbit coupling brings. The real moments on plutonium, and their order, may be quite different, or they may vanish.", "The magnetic order is undecided, since the lowest states are too close to rank with confidence.", "The gap depends on the order: in r²SCAN+U and on the same k-points, another state, with opposed spins and no net moment, has a gap that is 0.10 eV wider."]}, "run_times": {"this_property": ["r²SCAN+U single point, 2 runs (24 atoms, 30 k-points, spin-polarised): 1.7 to 2.7 min each on 4 vCPUs (Intel Xeon).", "r²SCAN+U single point, 14 runs (48 atoms, spin-polarised): from 58 s (15 k-points) to 3.5 min (24 k-points) on 16 vCPUs (Intel Xeon), summing to 26 min.", "UppASD, classical Heisenberg Monte Carlo temperature scan with the model's ground state and spin waves (2 spins and 12 couplings per cell, supercells of some thousands of spins): 23 s on 16 vCPUs (AMD EPYC).", "Together these used 7.4 vCPU-hours."]}}